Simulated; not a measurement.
{"formula": "Nb2P4O15", "space_group": "P-1", "property": "elastic stiffness", "method": {"name": "r²SCAN, from the stresses under small strains with the atoms relaxed, at 0 K", "program": "dft", "known_error": "In our tests of r²SCAN on semiconductors and insulators without moments, the bulk modulus was typically 6% from the measured one (167 crystals), and the shear modulus 4%, mostly too high (57)."}, "notes": ["The remaining notes are on the crystal's structure and ground state.", "In a wide-gap oxide of Ti, V, Nb, Ta, Mo or W, the gap in r²SCAN is typically 0 to 15% below the measured edge of absorption, by our tests."], "caution": "Some of these results are doubtful; see the notes after them.", "values": {"bulk_modulus_GPa": null, "shear_modulus_GPa": null, "young_modulus_GPa": null, "poisson_ratio": null, "elastically_stable": null, "elastic_constants_GPa": null, "density_g_per_cm3": 3.04}, "structure": {"cell": {"a": 6.686, "b": 8.428, "c": 11.06, "alpha": 74.47, "beta": 89.27, "gamma": 89.57}, "sites": [["Nb", "2i", 0.2358, 0.2933, 0.154], ["Nb", "2i", 0.2551, 0.2974, 0.6471], ["P", "2i", 0.0609, 0.6825, 0.5955], ["P", "2i", 0.1199, 0.9137, 0.1206], ["P", "2i", 0.3785, 0.9163, 0.6223], ["P", "2i", 0.4418, 0.6803, 0.1032], ["O", "1a", 0, 0, 0], ["O", "1f", 0.5, 0, 0.5], ["O", "2i", 0.0038, 0.2099, 0.791], ["O", "2i", 0.0193, 0.3181, 0.5314], ["O", "2i", 0.0266, 0.3331, 0.0662], ["O", "2i", 0.1, 0.2747, 0.3206], ["O", "2i", 0.1759, 0.5282, 0.6578], ["O", "2i", 0.2104, 0.8333, 0.5618], ["O", "2i", 0.2166, 0.0443, 0.1711], ["O", "2i", 0.2752, 0.049, 0.6695], ["O", "2i", 0.2931, 0.8323, 0.0586], ["O", "2i", 0.3212, 0.5254, 0.1525], ["O", "2i", 0.4335, 0.3371, 0.533], ["O", "2i", 0.4401, 0.3166, 0.0143], ["O", "2i", 0.4303, 0.2816, 0.7961], ["O", "2i", 0.4987, 0.7972, 0.7155]], "relaxed_in": "r²SCAN", "starting_structure": "a calculated one from the Open Quantum Materials Database"}, "ground_state": {"method": "r²SCAN", "program": "dft", "energy_above_hull_meV_per_atom": 16, "magnetic_order": "none"}, "notes_on_the_results": {"notes": ["A strain of about 1% moves atoms by up to 0.20 Å, too far for the stresses to be taken as linear in it, so there are no reliable elastic constants. The crystal is very soft along that motion, or unstable. Atoms of the site O13, counting that element's sites in the structure's order, move furthest, one of them roughly along [101], under the strain ε₅ = −1.5% (x along a and y in the plane of a and b).", "A linear fit to the stresses all the same gives, in GPa, C₁₁ = 80.5, C₁₂ = 36.7, C₁₃ = 47.5, C₂₂ = 148, C₂₃ = 26.1, C₃₃ = 78.7, C₄₄ = 36.8, C₅₅ = 31.9, C₆₆ = 46.3, C₁₄ = 3.3, C₁₅ = 16.0, C₁₆ = 10.2, C₂₄ = 9.9, C₂₅ = 9.7, C₂₆ = 10.7, C₃₄ = −0.8, C₃₅ = 12.8, C₃₆ = 5.4, C₄₅ = −2.1, C₄₆ = −1.3, C₅₆ = −17.5 (atoms relaxed under strains of about 1%, x along a and y in the plane of a and b). Hill's mean of those gives a bulk modulus of 51.1 GPa and a shear modulus of 30.6 GPa. These numbers may be far off, and don't count as results."]}, "run_times": {"this_property": ["r²SCAN relaxation in a fixed cell for the elastic constants, 12 runs (42 atoms, 36 k-points): from 38 s (7 steps) to 2.0 min (8 steps) on 16 vCPUs (Intel Xeon), summing to 15 min."]}}